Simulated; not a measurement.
{"material": "amorphous Al₆₁Ca₁₇B₁₄Si₈ oxide", "nominal_atomic_percent": {"Al": 24.85, "B": 5.7, "Ca": 6.92, "O": 59.27, "Si": 3.26}, "how_its_cells_were_made": "The learned potential PET-MAD-S 1.6 cooled 6 melts of about 98 atoms (starting temperature 3500 to 4100 K) at 97 to 110 K/ps, with its pressure corrected to DFT's, to 45% of their starting temperature, and then to 300 K in a few ps. VASP, in r²SCAN+rVV10 without spin, then relaxed each glass's atoms and volume at 0 K. Springs kept the hot anions from pairing. So fast a quench leaves more disorder than a real glass has, and the composition may really crystallise or unmix.", "cell": "Number 2 of 6. One cell's values scatter about the glass's.", "atoms_in_the_cell": {"Al": 25, "B": 5, "Ca": 7, "O": 58, "Si": 3}, "structure": {"method": "A learned potential's quench, last relaxed in r²SCAN+rVV10 by our DFT code.", "cubic_cell_side_angstrom": 10.554, "positions_angstrom": {"Al": [[6.25, 0.46, 6.35], [8.72, 3.05, 9.26], [2.87, 6.76, 4.24], [3.7, 0.21, 7.4], [6.12, 2.92, 7.38], [3.69, 1.21, 4.65], [5.77, 6.43, 0.73], [4.55, 4.2, 10.26], [6.82, 8.76, 1.98], [3.65, 4.05, 5.73], [6.51, 8.41, 6.95], [3.5, 8.69, 1.38], [8.01, 8.32, 9.78], [5.11, 0.31, 1.95], [2.96, 5.72, 1.12], [1.12, 3.34, 2.72], [5.14, 8.96, 4.47], [3.75, 7.87, 6.85], [6.4, 6.04, 8.2], [9.88, 8.76, 3.57], [9.27, 10.06, 6.27], [0.32, 8.84, 0.04], [8.7, 3.92, 3.49], [4.21, 4.15, 3.09], [9.22, 4.8, 7.66]], "B": [[8.43, 2.23, 5.62], [7.27, 5.99, 2.51], [1.33, 7.49, 1.91], [9.12, 0.35, 10.05], [6.33, 2.79, 2.97]], "Ca": [[6.34, 5.78, 5.14], [9.62, 5.78, 1.05], [6.28, 1.05, 9.84], [0.71, 2.12, 6.38], [2.68, 1.54, 10.54], [1.36, 6.17, 9.16], [8.8, 0.71, 2.1]], "O": [[7.37, 7.6, 8.32], [9.52, 7.75, 10.42], [6.72, 10.53, 1.36], [1.67, 8.78, 1.19], [7.36, 5.5, 1.25], [2.89, 4.78, 10.11], [6.72, 7.99, 0.37], [7.09, 2.07, 6.08], [0.08, 10.41, 7.4], [1.34, 6.3, 4.87], [5.31, 1.94, 2.56], [0.15, 7.53, 2.63], [2.56, 6.55, 7.21], [5.96, 3.97, 3.54], [6.3, 6.98, 2.65], [8.85, 3.44, 5.15], [10.27, 10.47, 0.08], [2.68, 7.28, 2.59], [4.67, 4.95, 1.44], [2.38, 0.4, 8.67], [4.62, 2.5, 10.25], [2.0, 4.16, 6.33], [0.07, 5.74, 7.22], [2.85, 0.32, 3.39], [9.21, 1.12, 5.51], [5.2, 0.19, 4.9], [5.01, 4.07, 6.78], [4.09, 7.23, 0.57], [5.69, 5.46, 9.68], [7.56, 5.17, 7.17], [3.75, 8.05, 5.04], [9.73, 8.77, 5.27], [3.93, 10.34, 0.77], [2.56, 9.21, 7.02], [2.92, 1.21, 6.19], [5.28, 6.92, 7.14], [3.98, 5.4, 4.49], [2.5, 4.38, 2.42], [10.11, 3.99, 2.47], [5.26, 1.28, 7.6], [7.03, 2.93, 8.84], [9.58, 3.03, 7.7], [3.75, 2.92, 4.38], [8.09, 5.59, 3.52], [7.55, 9.94, 6.81], [5.04, 9.17, 2.7], [1.32, 1.81, 1.74], [1.3, 6.43, 0.88], [9.28, 4.73, 9.51], [8.19, 10.08, 9.5], [0.16, 10.35, 3.14], [1.13, 8.55, 9.07], [6.47, 8.15, 5.19], [4.98, 9.41, 7.22], [1.05, 2.17, 4.1], [7.68, 2.56, 2.83], [8.79, 1.66, 10.33], [8.37, 9.07, 2.72]], "Si": [[1.41, 9.75, 8.03], [1.43, 5.71, 6.35], [1.34, 0.87, 3.11]]}}, "density": {"method": "The volume that VASP's r²SCAN+rVV10 gave after the learned potential's quench.", "known_error": "It was 4% from the measured density (root mean square) in 45 oxide glasses and dense films.", "g_per_cm3": 2.86}, "thermal_conductivity": {"method": "Calculated by the harmonic theory of Allen and Feldman, in r²SCAN+rVV10 without spin, by our plane-wave PAW DFT code. That relaxed the cell's atoms again at its volume, to 0.003 eV/Å, and found its force constants by perturbation theory, at 500 eV and Γ. They were interpolated to 4×4×4 wavevectors, with the long-ranged forces of the Born charges. A mode's diffusivity sums its couplings to the others by the heat flux, and we gave that sum's delta function a Gaussian's standard deviation of 1.5 meV, which is four spacings of the lower half of the modes. The modes have Bose–Einstein statistics, and the structure is frozen at every temperature. Anharmonicity, the long free paths of sound waves, any electrons' heat and a film's interfaces are left out.", "known_error": "It usually reads low, and it failed its check on films. For about 55 bulk oxide glasses at room temperature, it gave a median 0.8 of the measured value, and 0.65 to 1.1 for eight in ten. About a quarter of those were measured as diffusivities, which we multiplied by our own heat capacities. For 19 oxide and nitride films the median was 0.8 too, but that range was 0.5 to 1.6, and it predicted the changes between one laboratory's films no better than assuming none. In–Zn and In–Ga–Zn oxides read 0.45 to 0.75, and no oxide of Hf or Zr could be checked. Other temperatures are nearly unchecked, and the cold values can be much lower still, as Si₃N₄'s was at 100 K.", "at_300_k_w_per_m_k": 1.05, "along_x_y_and_z_at_300_k_w_per_m_k": [1.16, 1.07, 0.907], "by_temperature_w_per_m_k": {"100 K": 0.482, "150 K": 0.701, "200 K": 0.856, "250 K": 0.966, "300 K": 1.05, "400 K": 1.15, "500 K": 1.21, "600 K": 1.25}}, "dielectric_response": {"method": "Perturbation theory in r²SCAN+rVV10 by our DFT code, on a shifted 2×2×2 mesh, with the ions' part from the harmonic modes at Γ. One soft mode can dominate that part in a cell.", "known_error": "These weren't themselves checked against measurements. In 356 oxide cells both constants were a median 2% above those of a method in VASP, whose static constant erred by about 25% against measured oxides. That one was 1.6 to 1.8 times too high for five of nine films with much La or Zr, and only 0.4 to 0.6 of the four highest measured constants, those of Nb₂O₅, SrTa₂O₆, LaLuO₃ and a bismuth borate.", "electronic_dielectric_constant": 2.68, "static_dielectric_constant": 8.47, "mean_born_charges_e": {"Al": 2.67, "B": 2.08, "Ca": 2.37, "O": -1.77, "Si": 3.01}}, "run_times": ["r²SCAN+rVV10 relaxation, perturbation theory with a field and Allen–Feldman sums in our DFT code (98 atoms): 375 s on 16 vCPUs (AMD EPYC)."]}